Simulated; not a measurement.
{"formula": "Ti8WBi2", "space_group": "C2/m", "property": "magnetic ground state among collinear orders", "method": {"name": "r²SCAN", "program": "dft", "known_error": "On metals with no moment on V to Ni or in an f shell in our tests, it told rightly whether a magnet has a net moment or is an antiferromagnet in 4 of 7, gave moments to 7 of 18 that have no magnetic order, and made weak magnets' moments several times too large. Its competing phases and elements may have used any of our builds. Put on one zero, their energies agreed within 0.13 meV per atom in nine of ten, but about one magnetic run in fifty ended in another state."}, "notes": ["The moments are spins alone, and a site's is that within a sphere whose radius is about 0.4 of its atom's shortest bond.", "A label such as Ti1 counts that element's sites, in the structure's order.", "The values with spin–orbit coupling rest on a further run, with no atom moved and the spins started along c. All the others leave it out.", "r²SCAN can give a metal moments that are too large, or that the real one lacks, and can choose the wrong order."], "caution": "Some of these results are doubtful; see the notes after them.", "values": {"magnetic_order": "antiferromagnetic", "kind_of_order_is_decided_in_this_method": true, "net_moment_μB_per_formula_unit": 0.0, "site_moments_μB": {"Ti1": [0.7, -0.7], "Ti2": [0.45, -0.45], "Ti3": [0.87, -0.87], "Ti4": [0.24, -0.24]}, "with_spin_orbit": {"sizes_of_spin_moments_μB": {"Ti": {"from": 0.23, "to": 0.87}}}, "without_it_on_the_same_k_points": {"sizes_of_spin_moments_μB": {"Ti": {"from": 0.24, "to": 0.86}}}, "list_of_orders": [{"order": "spins opposed in none of the Ti1–Ti2 pairs at 2.85 Å, 1/3 of the Ti2–Ti3 pairs at 2.93 Å, all of the Ti1–Ti3 pairs at 3.17 Å and all of the Ti1–Ti1 pairs at 3.38 Å", "energy_meV_per_magnetic_atom": -8.5}, {"order": "the ground state's order (spins opposed in all of the Ti1–Ti2 pairs at 2.85 Å, 1/3 of the Ti2–Ti3 pairs at 2.93 Å, all of the Ti1–Ti3 pairs at 3.17 Å and all of the Ti1–Ti1 pairs at 3.38 Å)", "energy_meV_per_magnetic_atom": -6.5}, {"order": "spins opposed in 1/3 of the Ti2–Ti3 pairs at 2.93 Å (0.2 to 0.9 μB on only 2/3 of the Ti)", "energy_meV_per_magnetic_atom": -4.6}, {"order": "parallel spins (0.2 to 0.9 μB on only 2/3 of the Ti)", "energy_meV_per_magnetic_atom": 0}]}, "structure": {"cell": {"a": 14.632, "b": 4.707, "c": 6.384, "beta": 110.39}, "sites": [["Ti", "4i", 0.1033, 0, 0.412], ["Ti", "4i", 0.1479, 0, 0.8981], ["Ti", "4i", 0.338, 0, 0.8299], ["Ti", "4i", 0.4942, 0, 0.2465], ["W", "2a", 0, 0, 0], ["Bi", "4i", 0.3088, 0, 0.3279]], "relaxed_in": "r²SCAN", "starting_structure": "a calculated one from the Alexandria database"}, "ground_state": {"method": "r²SCAN", "program": "dft", "energy_above_hull_meV_per_atom": 98}, "notes_on_the_results": {"notes": ["By their coarse meshes of k-points, the list's energies can be several meV off.", "Started from a learned potential's guess instead, DFT relaxes the crystal into another form, with space group Immm and 19.02 Å³ per atom, which is 4 meV per atom lower. That form is antiferromagnetic, with moments of up to 0.82 μB within atomic spheres.", "Spins are parallel out to 2.89 Å, and opposed in all of the Ti1–Ti2 pairs at 2.94 Å and in all of the Ti2–Ti3 pairs at 2.96 Å. That leaves out the Ti atoms with smaller moments.", "This is the lowest state found from 13 collinear starts. The list's distances and energies, per magnetic atom, are from rougher runs with fewer k-points, on the structure relaxed from parallel spins. With the two compared states relaxed and with the full k-points, this state lies 15.7 meV per magnetic atom below parallel spins. The order that is lowest in the list ends 1.1 meV per magnetic atom above this one. The list leaves out further states, from −4.3 up. The atoms that count as magnetic here are 3/4 of the Ti."]}}